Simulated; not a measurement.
{"formula": "Y2Sc6O", "space_group": "I4/mmm", "property": "a calculation that gave no result", "of": {"calculation": "magnetocrystalline anisotropy", "settings": {"functional": "r2SCAN", "self-consistent": false}}, "method": {"name": "magnetocrystalline anisotropy, for the crystal as relaxed in r²SCAN", "program": "dft"}, "notes": ["The remaining notes are on the crystal's structure and ground state.", "r²SCAN can give a metal moments that are too large, or that the real one lacks, and can choose the wrong order."], "caution": "The crystal's structure or ground state is in some doubt; see the notes after the results.", "structure": {"cell": {"a": 7.313, "c": 8.018}, "sites": [["Y", "4d", 0, 0.5, 0.25], ["Sc", "4e", 0, 0, 0.2865], ["Sc", "8h", 0.2158, 0.2158, 0], ["O", "2a", 0, 0, 0]], "relaxed_in": "r²SCAN", "starting_structure": "a calculated one from the Alexandria database"}, "ground_state": {"method": "r²SCAN", "program": "dft", "energy_above_hull_meV_per_atom": 112, "magnetic_order": "antiferromagnetic", "kind_of_order_is_decided_in_this_method": false}, "notes_on_the_results": {"notes": ["The anisotropy is not settled, since the spins' response to spin–orbit coupling could not be solved.", "The remaining notes are on the crystal's structure and ground state.", "The crystal's relaxation began in space group Fm-3m with 9 atoms in the primitive cell, and didn't keep that symmetry.", "The magnetic order is undecided, since a start with parallel spins from this structure ends lower.", "Against the structure on which the magnetic orders were first compared, the lowest one's relaxation strains the crystal by up to 16.7% and shifts atoms by up to 0.46 Å.", "Relaxed from the crystal's structure, a start with parallel spins ends as low or lower, so the magnetic order is in doubt."]}, "run_times": {"this_calculation": ["r²SCAN single point with force-theorem magnetic anisotropy, stopped by an error (18 atoms, 5×5×5 k-mesh, spin-polarised): 61 s on 16 vCPUs (AMD EPYC)."]}}